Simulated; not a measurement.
{"formula": "CsNaAgAs", "space_group": "P2_1/m", "property": "effective masses", "method": {"name": "r²SCAN+rVV10 without spin–orbit coupling or phonons, as the bare bands' conductivity masses, averaged over each edge's carriers at 300 K", "program": "The DFT code and BoltzTraP2 26.3.1", "known_error": "In our tests against HSE06 with spin–orbit coupling, r²SCAN's mean masses were 8% off for the electrons of 12 semiconductors and 13% off for the holes of nine, which were mostly too light."}, "notes": ["A carrier's mass is the harmonic mean over directions.", "The distance to the next band is the least at one k-point, among the states within 0.1 eV of the edge.", "Coordinates of k are in the reciprocal axes of the conventional cell."], "caution": "The crystal's structure or ground state is in some doubt; see the notes after the results.", "values": {"electron_mass_mₑ": 0.3, "electron_masses_by_direction_mₑ": {"along b": 0.14, "at 12° from [10−1]": 0.67, "at 14° from [101]": 0.83}, "electron_density_of_states_mass_mₑ": 0.44, "effective_density_of_conduction_states_at_300_K_per_cm3": 7.3e+18, "conduction_bottom_at": "Γ", "distance_to_the_next_conduction_band_eV": 0.09, "hole_mass_mₑ": 2.0, "hole_masses_by_direction_mₑ": {"along a": 1.1, "along b": 2.2, "normal to the ab plane": 11}, "hole_density_of_states_mass_mₑ": 2.9, "effective_density_of_valence_states_at_300_K_per_cm3": 1.2e+20, "valence_top_at": "zone-boundary point k = (0.5, 0, 0)", "distance_to_the_next_valence_band_eV": 0.0}, "structure": {"cell": {"a": 6.619, "b": 5.608, "c": 6.867, "beta": 98.11}, "sites": [["Cs", "2e", 0.2087, 0.25, 0.5481], ["Na", "2e", 0.4312, 0.25, 0.0957], ["Ag", "2a", 0, 0, 0], ["As", "2e", 0.7214, 0.25, 0.8045]], "relaxed_in": "r²SCAN+rVV10", "starting_structure": "a calculated one from the Open Quantum Materials Database"}, "ground_state": {"method": "r²SCAN+rVV10", "program": "dft", "energy_above_hull_meV_per_atom": 33, "magnetic_order": "none"}, "notes_on_the_results": {"notes": ["The remaining notes are on the crystal's structure and ground state.", "At its size, the gap in r²SCAN+rVV10 is typically 20 to 40% too narrow, by our tests, and can be under half the real one."]}, "run_times": {"this_property": ["r²SCAN+rVV10 single point with band energies, 6 runs (8 atoms, 36 k-points): from 6 s (bands at 66 k-points) to 18 s (bands at 320 k-points) on 16 vCPUs (Intel Xeon), summing to 74 s.", "BoltzTraP2, band interpolation and Boltzmann transport (8 atoms, 5 bands, 638 irreducible k-points): 26 s on 4 vCPUs (Intel Xeon).", "Together these used 21 vCPU-minutes."]}}